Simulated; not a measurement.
{"formula": "Sr3RhZn3", "space_group": "C2/m", "property": "Bader charges", "method": {"name": "r²SCAN, with Bader's analysis of the density", "program": "our DFT code", "known_error": "In our tests on over 100 crystals, our DFT code's and VASP's mean charges of an element differed by 0.01 e in the median, and by about 0.3 e at most, in perchlorates, where our DFT code's match a calculation with all the electrons."}, "notes": ["Sites are numbered by element in the order of the structure's list, and are given only where an element's atoms differ by 0.05 e or more.", "A Bader charge is not an oxidation state: in a salt it's usually smaller, and in an alloy it also counts how the atoms share the space.", "Our own script averages the atoms' charges, and gives any maximum of the density on a bond between two like atoms of a non-metal or metalloid to those atoms.", "Electrons between the atoms, as in an electride, count as an atom's unless the density has a maximum there."], "structure": {"cell": {"a": 11.523, "b": 4.384, "c": 15.761, "beta": 107.49}, "sites": [["Sr", "4i", 0.0247, 0, 0.391], ["Sr", "4i", 0.1073, 0, 0.9213], ["Sr", "4i", 0.2544, 0, 0.2445], ["Rh", "4i", 0.275, 0, 0.6148], ["Zn", "4i", 0.3117, 0, 0.462], ["Zn", "4i", 0.4042, 0, 0.9192], ["Zn", "4i", 0.4425, 0, 0.7614]], "relaxed_in": "r²SCAN", "starting_structure": "a calculated one from the Alexandria database"}, "values": {"mean_charges_e": {"Sr": 1.26, "Rh": -1.39, "Zn": -0.79}, "charges_of_unlike_sites_e": {"Sr1": 1.3, "Sr2": 1.22, "Sr3": 1.25, "Zn1": -0.23, "Zn2": -1.21, "Zn3": -0.94}, "mean_basin_volumes_Å3": {"Sr": 22.8, "Rh": 29.5, "Zn": 30.7}}, "ground_state": {"method": "r²SCAN", "program": "our DFT code", "energy_above_hull_meV_per_atom": 20, "magnetic_order": "none"}, "run_times": {"this_property": ["Our DFT code, r²SCAN single point with Bader charges (14 atoms, 288 k-points): 25 s on 16 vCPUs (AMD EPYC)."]}}